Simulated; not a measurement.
{"formula": "K4SnGeSe6", "space_group": "P1", "property": "electric field gradients and quadrupole couplings", "method": {"name": "r²SCAN+rVV10", "program": "dft", "known_error": "In our tests on 74 crystals, 83 quadrupole couplings of various elements lay typically 10% from the measured ones, and within 25% four times in five, though small ones can be far off."}, "notes": ["The gradients are for atoms at rest. Vzz is the tensor's principal value of largest size. A coupling is the size of eQVzz/h, for the isotope's tabulated quadrupole moment Q (Stone, IAEA, INDC(NDS)-0833, 2021). A site's number counts its element's sites in the structure's order.", "Spin–orbit coupling is left out, which can move the gradients at and beside Sn. In our tests it moved some heavy elements' by next to nothing, and Bi's in Bi₂Se₃ by over half.", "The remaining notes are on the crystal's structure and ground state.", "The gap in r²SCAN+rVV10 is typically 20 to 30% too narrow, by our tests."], "caution": "Some of these results are doubtful; see the notes after them.", "values": {"sites": {"K1": {"Vzz_1e21_V_per_m2": 0.98, "asymmetry": 0.19, "Vzz_axis": "at 63° to its shortest bond (to Se)", "isotope": "39K", "quadrupole_coupling_size_MHz": 1.42, "highest_NQR_line_MHz": 0.717}, "K2": {"Vzz_1e21_V_per_m2": -0.89, "asymmetry": 0.87, "Vzz_axis": "at 33° to its shortest bond (to Se)", "isotope": "39K", "quadrupole_coupling_size_MHz": 1.3, "highest_NQR_line_MHz": 0.728}, "K3": {"Vzz_1e21_V_per_m2": -1.25, "asymmetry": 0.75, "Vzz_axis": "at 39° to its shortest bond (to Se)", "isotope": "39K", "quadrupole_coupling_size_MHz": 1.82, "highest_NQR_line_MHz": 0.989}, "K4": {"Vzz_1e21_V_per_m2": -1.43, "asymmetry": 0.97, "isotope": "39K", "quadrupole_coupling_size_MHz": 2.09, "highest_NQR_line_MHz": 1.2}, "Sn": {"Vzz_1e21_V_per_m2": -11.7, "asymmetry": 0.99}, "Ge": {"Vzz_1e21_V_per_m2": -7.66, "asymmetry": 0.96, "isotope": "73Ge", "quadrupole_coupling_size_MHz": 36.3, "highest_NQR_line_MHz": 5.58}, "Se1": {"Vzz_1e21_V_per_m2": 37.4, "asymmetry": 0.12}, "Se2": {"Vzz_1e21_V_per_m2": -32.5, "asymmetry": 0.5}, "Se3": {"Vzz_1e21_V_per_m2": 38.2, "asymmetry": 0.07}, "Se4": {"Vzz_1e21_V_per_m2": 40.2, "asymmetry": 0.05}, "Se5": {"Vzz_1e21_V_per_m2": -31.8, "asymmetry": 0.44}, "Se6": {"Vzz_1e21_V_per_m2": 39.7, "asymmetry": 0.1}}}, "structure": {"cell": {"a": 6.824, "b": 7.455, "c": 8.542, "alpha": 75.07, "beta": 74.06, "gamma": 67.38}, "sites": [["K", "1a", 0, 0, 0], ["K", "1a", 0.211, 0.4115, 0.223], ["K", "1a", 0.4748, 0.7326, 0.4221], ["K", "1a", 0.751, 0.6728, 0.7943], ["Sn", "1a", 0.4655, 0.2654, 0.7969], ["Ge", "1a", 0.7592, 0.141, 0.4189], ["Se", "1a", 0.2579, 0.6135, 0.8234], ["Se", "1a", 0.3967, 0.1495, 0.56], ["Se", "1a", 0.4764, 0.0042, 0.0437], ["Se", "1a", 0.7449, 0.3848, 0.1874], ["Se", "1a", 0.85, 0.2491, 0.6318], ["Se", "1a", 0.9582, 0.8165, 0.3956]], "relaxed_in": "r²SCAN+rVV10", "starting_structure": "a calculated one from the Open Quantum Materials Database"}, "ground_state": {"method": "r²SCAN+rVV10", "program": "dft", "energy_above_hull_meV_per_atom": 6, "magnetic_order": "none"}, "notes_on_the_results": {"notes": ["Where the asymmetry is near 1, Vzz's sign and axis say little."]}, "run_times": {"this_property": ["r²SCAN+rVV10 single point with electric field gradients (12 atoms, 120 k-points): 23 s on 16 vCPUs (Intel Xeon)."]}}